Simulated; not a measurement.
{"formula": "C4H6FO6Tb", "space_group": "C2/m", "property": "effective masses", "method": {"name": "r²SCAN+rVV10 without spin–orbit coupling or phonons, as the bare bands' conductivity masses, averaged over each edge's carriers at 300 K", "program": "Our DFT code and BoltzTraP2 26.3.1"}, "notes": ["The layers lie in the ab plane.", "A carrier's mass is the harmonic mean over directions.", "The distance to the next band is the least at one k-point, among the states within 0.1 eV of the edge.", "Real 4f levels, which are left out, can lie within the gap, and then take the place of a band edge.", "Coordinates of k are in the reciprocal axes of the conventional cell.", "The remaining notes are on the crystal's structure and ground state.", "Tb is calculated as trivalent, with its 4f electrons held in the core, so their moment and levels are left out. Its PAW file is pslibrary's, regenerated with an added f projector that was set by agreement with VASP.", "Tb's filled 4f level can really lie above the anions' bands, and narrow the gap greatly.", "The gap in r²SCAN+rVV10 is usually too narrow, unless a real 4f level lies inside it."], "caution": "Some of these results are doubtful; see the notes after them.", "values": {"electron_mass_mₑ": 1.7, "electron_masses_by_direction_mₑ": {"along b": 1.1, "at 9° from a": 1.6, "at 9° from the normal to the ab plane": 4.6}, "electron_mass_within_layers_mₑ": 1.3, "electron_density_of_states_mass_mₑ": 1.9, "effective_density_of_conduction_states_at_300_K_per_cm3": 6.7e+19, "conduction_bottom_at": "zone-boundary point k = (1, 0, −0.5)", "distance_to_the_next_conduction_band_eV": 0.13, "hole_mass_mₑ": 9.4, "hole_masses_by_direction_mₑ": {"at 16° from c": 6.3, "along b": 8.4, "at 16° from the normal to the bc plane": 24}, "hole_mass_within_layers_mₑ": 9.1, "hole_density_of_states_mass_mₑ": 10, "effective_density_of_valence_states_at_300_K_per_cm3": 8.5e+20, "valence_top_at": "Γ", "distance_to_the_next_valence_band_eV": 0.0}, "structure": {"cell": {"a": 9.07, "b": 9.742, "c": 8.84, "beta": 119.51}, "sites": [["Tb", "4i", 0.1002, 0, 0.2368], ["H", "8j", 0.0497, 0.391, 0.2437], ["H", "8j", 0.1225, 0.3362, 0.958], ["H", "8j", 0.1693, 0.0778, 0.5856], ["C", "8j", 0.0874, 0.3755, 0.8287], ["C", "8j", 0.132, 0.2713, 0.7308], ["O", "4i", 0.2062, 0, 0.5423], ["O", "4i", 0.3255, 0, 0.16], ["O", "8j", 0.0793, 0.15, 0.7208], ["O", "8j", 0.2188, 0.3091, 0.6634], ["F", "4g", 0, 0.1319, 0]], "relaxed_in": "r²SCAN+rVV10", "starting_structure": "a measured one from the Crystallography Open Database"}, "ground_state": {"method": "r²SCAN+rVV10", "program": "our DFT code", "energy_above_hull_meV_per_atom": 132, "magnetic_order_without_4f_moments": "none"}, "notes_on_the_results": {"notes": ["The remaining notes are on the crystal's structure and ground state.", "Its volume ends 6% smaller than in the measured structure from which it began. The calculation leaves out thermal and zero-point expansion."], "on_the_method": {"known_error": "We have no test on bands as narrow as its holes', whose masses depend strongly on the functional, and whose real carriers often hop as small polarons."}}, "run_times": {"this_property": ["Our DFT code, r²SCAN+rVV10 single point with band energies, 5 runs (36 atoms, 32 k-points): from 10 s (bands at 56 k-points) to 34 s (bands at 320 k-points) on 16 vCPUs (AMD EPYC), summing to 1.9 min.", "BoltzTraP2, band interpolation and Boltzmann transport (36 atoms, 9 bands, 458 irreducible k-points): 6 s on 4 vCPUs (Intel Xeon).", "Together these used 31 vCPU-minutes."]}}